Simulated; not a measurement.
{"formula": "Ni3Mo2O8(TeO3)", "space_group": "C2/m", "property": "surface energy and band edges", "of": {"face": "(1 1 0)", "termination": "O, with Ni at 0.29 Å, O (out of MoO2) at 0.65 Å, MoO (out of MoO2) at 1.06 Å, O at 1.52 Å and O at 2.12 Å beneath it as cut"}, "method": {"name": "r²SCAN+U (U = 2.4 eV on Ni and 2.7 eV on Mo) on a slab, with HSE06 for the band edges that are marked so", "program": "dft", "known_error": "Magnets with a gap are untested, and on ten faces of other crystals ionisation energies were on average 0.8 eV too low in r²SCAN and 0.4 eV off in HSE06, and up to 1.7 and 1.1 too low. No slab in those tests had a U."}, "notes": ["The slab was started in the crystal's magnetic order, and no other was tried at the face.", "The band edges are the crystal's own, and leave out the face's states in the gap.", "The moments are sizes, for each element's outermost atoms, however deep those lie. Each is within a sphere whose radius is about 0.4 of its atom's shortest bond, so a change in that bond at the face changes the value by that alone.", "The cut isn't flat, but goes round some atoms.", "The cut breaks 12.4 Ni–O (2.03 to 2.10 Å) and 6.2 Mo–O (2.30 to 2.34 Å) bonds per nm², for the two new faces together.", "With a U, the d or f electrons at a face may have several states, and no other was sought.", "The slab is bare and stoichiometric. A learned potential (PET-OMat) chose its cut and starting positions, from which r²SCAN+U relaxed it, with its middle held. A reconstruction may have been missed.", "The values leave out spin–orbit coupling.", "The remaining notes are on the crystal's structure and ground state.", "In our tests on oxides of divalent Mn or Ni, the gap in r²SCAN with a U was mostly too narrow, by up to 1.8 eV.", "r²SCAN+U can choose the wrong magnetic order, or give one to a crystal that really has none."], "structure": {"cell": {"a": 9.581, "b": 8.772, "c": 10.097, "beta": 103.41}, "sites": [["Ni", "4i", 0.2391, 0, 0.8901], ["Ni", "8j", 0.2379, 0.1755, 0.6322], ["Mo", "4g", 0, 0.2856, 0], ["Mo", "4i", 0.4667, 0, 0.2628], ["Te", "4i", 0.0841, 0, 0.3154], ["O", "4i", 0.1191, 0, 0.692], ["O", "4i", 0.3682, 0, 0.6052], ["O", "4i", 0.3943, 0, 0.0642], ["O", "8j", 0.1157, 0.1633, 0.9429], ["O", "8j", 0.1195, 0.3461, 0.1698], ["O", "8j", 0.1269, 0.3436, 0.6969], ["O", "8j", 0.1349, 0.1657, 0.4325]], "relaxed_in": "r²SCAN+U (U = 2.4 eV on Ni and 2.7 eV on Mo)", "starting_structure": "a measured one from the Crystallography Open Database", "slab": {"atoms": 204, "thickness_A": 19.2, "surface_cell": {"a": 11.03, "b": 12.91, "gamma": 114.8}}}, "values": {"surface_energy_J_per_m2": 0.72, "ionisation_energy_eV": 6.7, "electron_affinity_eV": 3.74, "ionisation_energy_hse06_eV": 7.33, "electron_affinity_hse06_eV": 3.48, "gap_at_face_eV": 2.85, "filled_surface_states_above_valence_top_eV": 0.12, "tensile_surface_stress_averaged_over_directions_N_per_m": 0.8, "outer_atoms_move_out_from_slab_middle_A": {"O": 0.07}, "moment_within_spheres_of_topmost_atoms_μB": {"Ni": 1.63}, "their_moment_within_spheres_in_the_crystal_μB": {"Ni": 1.7}}, "ground_state": {"method": "r²SCAN+U", "program": "dft", "energy_above_hull_meV_per_atom": 0, "magnetic_order": "antiferromagnetic"}, "run_times": {"this_property": ["The learned potential PET-OMat, first guess at the structure, which DFT may not use (68 atoms): 15 s on 4 vCPUs (AMD EPYC).", "The learned potential PET-OMat, screening and relaxations of candidate slabs, 6 runs: from 10 s (at most 96 atoms) to 11 min (at most 200 atoms, 6 faces) on 16 vCPUs, summing to 24 min.", "r²SCAN+U relaxation in a fixed cell, 8 runs (4 k-points, spin-polarised, cell with vacuum): from 2.2 min (136 atoms, 6 steps) to 12 min (204 atoms, 9 steps) on 16 vCPUs, summing to 44 min.", "r²SCAN+U single point, 15 runs (spin-polarised): from 26 s (68 atoms, 20 k-points) to 5.7 min (204 atoms, 4 k-points, cell with vacuum) on 16 vCPUs (AMD EPYC), summing to 37 min.", "r²SCAN+U single point with band energies, 5 runs (spin-polarised): from 16 s (68 atoms, 9 k-points, bands at 1 k-point) to 14 min (204 atoms, 4 k-points, bands at 14 k-points, cell with vacuum) on 16 vCPUs (AMD EPYC), summing to 47 min.", "HSE06 single point with band energies (68 atoms, 6 k-points, bands at 3 k-points, spin-polarised): 2.1 min on 32 vCPUs (AMD EPYC).", "HSE06 single point, 4 runs (136 atoms, spin-polarised, cell with vacuum): from 9.8 min (2 k-points) to 17 min (4 k-points) on 16 vCPUs (AMD EPYC), summing to 48 min.", "Together these used 55 vCPU-hours.", "These runs were for 4 cuts of its faces together."]}}